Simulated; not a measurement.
{"what": "The passage of one Re atom through monolayer 1T-PtSe₂ with no defect.", "series": ["Metals through monolayer 1T-PtSe₂ with no defect (the metal changes)", "Re through openings in monolayer 1T-PtSe₂ (the opening changes)", "Re through sheets with no defect (the sheet changes)"], "method": "Plane-wave PAW DFT in our DFT code, with a smooth cutoff about 570 eV, Gaussian smearing of 0.01 eV, a dipole correction and a search for lower electronic states at each minimum and top. Structures, and every value that names no other method, are from r²SCAN+rVV10 on Γ alone, at its own lattice constant. The values of HSE06+rVV10, rev-vdW-DF2, RPBE are single points at those structures, and not their own minima or saddles. HSE06's rVV10 has our DFT code's own fitted damping. RPBE has no dispersion. Each value under energies includes the change that r²SCAN+rVV10 gave on a Γ-centred 3×3 k-mesh. The periodic cell is neutral, with one guest, and the sheet free-standing, with no substrate, metal film or field. Energies are static, with no zero-point or thermal terms, and with collinear spin and no spin–orbit coupling.", "search": "The learned potential PET-MAD-S 1.6 proposed the structures: it dropped the atom on up to ten spots of each face (or of one, where they're alike) and put it at 16 random places in the sheet, all within 2.4 Å of the cell's middle, and relaxed 6 ways through, of which 2 had their minima relaxed in DFT. The minima and tops given here were then relaxed in r²SCAN+rVV10, with every atom free and the cell fixed, the tops by a climbing elastic band. The atom was also dropped on any of the usual sites that those lacked, and straight over the potential's best landing, in r²SCAN+rVV10 itself. The path is the lowest over all those hops, which may be joined through copies by symmetry. Hops that looked far lower than the highest weren't climbed. No search was made for a path on which one of the sheet's atoms goes on in the guest's place, so a lower route may exist. Bands were split at their relaxed dips, which then count as stops. The landings and the path were chosen on the coarser k-mesh. In choosing the deepest minimum, two more within 0.15 eV of the lowest were also compared on the finer one.", "lab_check": "The barriers are unchecked, as we found no measured one for a metal's passage through a known opening. Against related measurements, mostly on supported sheets or bulk crystals, r²SCAN+rVV10 missed two of our marks. Taking a top under the free atom's energy plus 0.3 eV as passable, it gave 4 of 5 reported outcomes (3 of them inferred with DFT's help), but not the only one that was blocked, Au at bilayer silica. For K on graphene it gave a binding 46% (0.46 eV) stronger, and a height just over 7% lower, than those on graphite, against marks of 25% and 7%. It met our marks on 6 bond lengths in graphene's holes (1.2% off on average; 4 are EXAFS fits of N-doped carbon powders) and on adatoms' sites and magnetism (5 of 6 right, but not Co's site).", "known_errors": "The search can miss a lower path or minimum. A second one, with other random starts and twice the effort, moved 5 of 58 random cases' barriers by over 0.1 eV: one down by 0.4 eV (53%), and four up by 8 to 14%. Another learned potential led DFT to a barrier over 0.1 eV lower in 2 of 27 (by 4 to 5%), and to such a deeper minimum in 1 of 28 (by 7% of its binding). Cells about twice as large moved 10 barriers by 0.05 eV on average (1.5% of their mean, but 45% of the smallest), and their binding energies by up to 7%, though the cases that depend most on the k-mesh weren't among them. In 4 cases VASP, on the same structures, differed by up to 0.02 eV in the barrier (at most 8%) and up to 0.13 eV in the binding energy (29% of that one).", "definitions": "A minimum counts if the guest has pulled none of the sheet's atoms from its place, or else only where no other was found. A landing is the lowest such one that an atom dropped from that side relaxed into, which can lie within the sheet, or at which the proposed paths stopped at over 1.8 Å from the middle on that side, if the way from there has the same top. A barrier is the path's top over that landing, so it leaves out the energy to get away again afterwards. The binding energy is the free atom's and the empty sheet's, less that of the deepest minimum that counts, which needn't lie on the path. A height is over the sheet's middle plane, as that lies about the atom. The solid metal is hcp Re. Where the atom slides on from such a landing, over humps of under 0.1 eV, to a minimum that still lies over 0.2 Å on its side, that is the landing instead.", "empty_sheet": {"cell": "Pt16Se32", "unstrained_lattice_constant_A": 3.684, "faces_are_alike": true, "widest_straight_channel_radius_to_the_nuclei_A": 1.22, "cell_moment_muB": {"r²SCAN+rVV10": 0.0, "HSE06+rVV10": 0.0, "rev-vdW-DF2": 0.0, "RPBE": 0.0}, "highest_filled_and_lowest_empty_level_from_the_upper_vacuum_eV": {"r²SCAN+rVV10": [-5.87, -4.3], "HSE06+rVV10": [-6.06, -4.14]}}, "free_atom_moment_muB": {"r²SCAN+rVV10": 5.0, "HSE06+rVV10": 5.0, "rev-vdW-DF2": 5.0, "RPBE": 5.0}, "outcome": "From above the atom can stop at a height of 0.9 Å, but a way that never rises more than 0.1 eV above that leads on to a minimum that is 0.91 eV lower, in r²SCAN+rVV10 on the coarser k-mesh, if the spin changes freely. So that minimum is taken as the landing. In r²SCAN+rVV10 the cell's moment is 3 μB at the upper landing and 1 at the top, so the barrier assumes that the spin changes freely on the way. In its deepest minimum the guest has taken the site of one Pt, which it has pushed 2.0 Å away. That minimum still counts, as that atom keeps at least half of its bonds.", "energies": {"barrier_from_above_eV": {"r²SCAN+rVV10": 1.25, "HSE06+rVV10": 1.33, "rev-vdW-DF2": 1.0, "RPBE": 1.16}, "binding_energy_eV": {"r²SCAN+rVV10": 4.56, "HSE06+rVV10": 4.14, "rev-vdW-DF2": 4.64, "RPBE": 3.8}, "top_over_the_free_atom_eV": {"r²SCAN+rVV10": -3.31, "HSE06+rVV10": -2.81, "rev-vdW-DF2": -3.64, "RPBE": -2.63}, "deepest_minimum_over_the_solid_metal_eV": {"r²SCAN+rVV10": 3.4}, "top_over_the_solid_metal_eV": {"r²SCAN+rVV10": 4.65}}, "rates": {"about": "log₁₀ of the passages a second of an atom at the upper landing, by Arrhenius's law with an assumed, and not calculated, attempt frequency of 10¹³ per second. It leaves out getting away on the far side, and the atom's leaving by easier ways.", "at_100_C": {"r²SCAN+rVV10": -3.9, "HSE06+rVV10": -5.0, "rev-vdW-DF2": -0.5, "RPBE": -2.7, "spread_in_decades": 4.5}, "at_400_C": {"r²SCAN+rVV10": 3.6, "HSE06+rVV10": 3.0, "rev-vdW-DF2": 5.5, "RPBE": 4.3, "spread_in_decades": 2.5}}, "landing_from_above": {"height_A": 0.38, "nearest_neighbours_A": {"Se": [2.4, 2.4, 2.48, 2.57], "Pt": [2.46]}, "guest_hirshfeld_moment_muB": 1.71, "guest_bader_charge_e": 1.05, "sheet_bonds_opened": ["Pt–Se from 2.51 to 4.15 Å", "Pt–Se from 2.51 to 3.50 Å", "Pt–Se from 2.51 to 4.44 Å"], "largest_move_of_a_sheet_atom_A": 2.04, "cell_moment_muB": {"r²SCAN+rVV10": 3.0, "HSE06+rVV10": 3.0, "rev-vdW-DF2": 3.0, "RPBE": 3.0}, "highest_filled_and_lowest_empty_level_from_the_upper_vacuum_eV": {"r²SCAN+rVV10": [-5.39, -4.77], "HSE06+rVV10": [-5.63, -4.59]}}, "top_of_the_path": {"height_A": 0.07, "nearest_neighbours_A": {"Se": [2.35, 2.36, 2.44, 2.65], "Pt": [2.47, 2.95]}, "guest_hirshfeld_moment_muB": 0.81, "guest_bader_charge_e": 0.97, "sheet_bonds_opened": ["Pt–Se from 2.51 to 4.11 Å", "Pt–Se from 2.51 to 4.16 Å", "Pt–Se from 2.51 to 3.89 Å", "Pt–Se from 2.51 to 3.54 Å"], "sheet_bonds_made": ["Pt–Pt from 3.68 to 2.83 Å", "Pt–Pt from 3.68 to 2.64 Å"], "largest_move_of_a_sheet_atom_A": 1.87, "cell_moment_muB": {"r²SCAN+rVV10": 1.0, "HSE06+rVV10": 1.0, "rev-vdW-DF2": 1.0, "RPBE": 1.0}, "highest_filled_and_lowest_empty_level_from_the_upper_vacuum_eV": {"r²SCAN+rVV10": [-5.05, -4.71], "HSE06+rVV10": [-5.32, -4.56]}, "energy_of_bending_the_sheet_alone_eV": 5.36}, "path": {"about": "From above to below, in r²SCAN+rVV10, without the finer mesh. Energies count from the landing from above, and the images' include the smearing's entropy.", "steps": [{"minimum_eV": 0.0, "height_A": 0.38, "nearest_neighbours_A": {"Se": [2.4, 2.4, 2.48, 2.57], "Pt": [2.46]}}, {"hop": "climbed", "images_height_A": [0.38, 0.3, 0.34, 0.36, 0.24, 0.07, -0.21, -0.31], "images_eV": [0.0, 0.35, 0.39, 0.63, 0.66, 1.06, 0.58, 0.07], "images_cell_moment_muB": [3.0, 3.0, 3.0, 3.0, 3.0, 1.0, 1.0, 1.0]}, {"minimum_eV": 0.07, "height_A": -0.31, "nearest_neighbours_A": {"Se": [2.32, 2.46, 2.46, 2.55, 2.55], "Pt": [2.61, 2.92, 2.92]}}, {"hop": "climbed", "top_eV": 0.8, "images_height_A": [-0.31, -0.33, -0.43, -0.45], "images_eV": [0.07, 0.3, 0.8, 0.46], "images_cell_moment_muB": [1.0, 1.0, 1.0, 1.0]}, {"minimum_eV": 0.42, "height_A": -0.43, "nearest_neighbours_A": {"Se": [2.34, 2.45, 2.5, 2.53, 2.71], "Pt": [2.56, 2.92]}}, {"hop": "climbed", "top_eV": 0.7, "images_height_A": [-0.43, -0.52, -0.64, -0.45, -0.49], "images_eV": [0.42, 0.52, 0.7, 0.34, 0.0], "images_cell_moment_muB": [1.0, 1.0, 1.0, 1.0, 1.0]}, {"minimum_eV": 0.0, "height_A": -0.49, "nearest_neighbours_A": {"Se": [2.34, 2.39, 2.48, 2.48], "Pt": [2.55]}}, {"hop": "climbed", "top_eV": 0.2, "images_height_A": [-0.49, -0.37, -0.3, -0.32, -0.38], "images_eV": [0.0, 0.0, 0.2, 0.07, 0.0], "images_cell_moment_muB": [1.0, 3.0, 3.0, 3.0, 3.0]}, {"minimum_eV": 0.0, "height_A": -0.38, "nearest_neighbours_A": {"Se": [2.4, 2.4, 2.48, 2.57], "Pt": [2.46]}}], "higher_paths_tops_eV": [1.09]}, "structures": {"about": "Cartesian positions in Å, from r²SCAN+rVV10, of the guest and of 24 of the sheet's atoms about its way.", "cell": [[14.737, 0.0, 0.0], [-7.368, 12.763, 0.0], [0.0, 0.0, 17.0]], "empty": ["Pt -0.92 1.60 0.00", "Se 0.92 0.53 1.33", "Se -0.92 -0.53 -1.33", "Se -0.92 3.72 1.33", "Se -2.76 2.66 -1.33", "Pt 2.76 -4.79 0.00", "Pt 0.92 -1.60 0.00", "Se 2.76 -2.66 1.33", "Se 0.92 -3.72 -1.33", "Pt 2.76 1.60 0.00", "Se 4.61 0.53 1.33", "Se 2.76 -0.53 -1.32", "Pt 0.92 4.79 0.00", "Se 2.76 3.72 1.33", "Se 0.92 2.66 -1.33", "Pt 4.61 -1.60 0.00", "Se -4.61 -2.66 1.32", "Pt -4.61 1.60 0.00", "Se -2.76 0.53 1.33", "Se -4.61 -0.53 -1.33", "Pt -0.92 -4.79 0.00", "Pt -2.76 -1.60 0.00", "Se -0.92 -2.66 1.33", "Se -2.76 -3.72 -1.33"], "landing_from_above": ["Re 0.70 -1.62 0.37", "Pt -0.94 1.61 0.09", "Se 0.95 0.53 1.39", "Se -0.98 -0.54 -1.24", "Se -0.93 3.74 1.42", "Se -2.76 2.66 -1.24", "Pt 2.73 -4.80 -0.02", "Pt 1.60 -1.93 -1.90", "Se 2.75 -2.64 1.33", "Se 0.86 -4.19 -1.64", "Pt 2.77 1.62 -0.04", "Se 4.59 0.55 1.30", "Se 3.22 -0.21 -1.72", "Pt 0.89 4.79 0.06", "Se 2.72 3.70 1.39", "Se 0.88 2.68 -1.28", "Pt 4.61 -1.55 -0.05", "Se -4.67 -2.67 1.45", "Pt -4.62 1.60 0.07", "Se -2.79 0.55 1.43", "Se -4.61 -0.53 -1.23", "Pt -0.95 -4.78 0.04", "Pt -2.82 -1.60 0.13", "Se -1.06 -2.73 1.56", "Se -2.81 -3.70 -1.24"], "top_of_the_path": ["Re 0.44 -0.97 -0.15", "Pt -0.96 1.62 0.02", "Se 0.91 0.70 1.44", "Se -1.27 -0.36 -1.65", "Se -0.94 3.71 1.41", "Se -2.81 2.70 -1.29", "Pt 2.78 -4.89 0.00", "Pt 2.36 -2.27 -0.99", "Se 2.80 -2.77 1.50", "Se 0.95 -4.15 -1.67", "Pt 2.72 1.68 0.00", "Se 4.51 0.51 1.31", "Se 2.27 -0.01 -1.81", "Pt 0.91 4.84 0.13", "Se 2.78 3.76 1.43", "Se 0.86 2.78 -1.27", "Pt 4.65 -1.70 0.19", "Se -4.57 -2.62 1.36", "Pt -4.66 1.61 0.02", "Se -2.81 0.54 1.33", "Se -4.72 -0.50 -1.34", "Pt -0.90 -4.77 -0.10", "Pt -2.83 -1.55 -0.07", "Se -0.86 -2.56 1.18", "Se -2.79 -3.71 -1.36"]}, "run_times": ["relaxation with r²SCAN+rVV10 in our DFT code (3 atoms): 9 s on 8 vCPUs (AMD EPYC).", "starting structures, relaxed by the learned potential PET-MAD-S 1.6 (48 atoms): 30 s on 4 vCPUs (AMD EPYC).", "r²SCAN+rVV10 relaxations in our DFT code, with searches for lower electronic states, 18 runs (48 to 49 atoms): 60 to 2,086 s each on 16 vCPUs (AMD EPYC, AMD EPYC 9755, Intel Xeon).", "a search for resting places and paths, by the learned potential PET-MAD-S 1.6 (49 atoms): 1,147 s on 8 vCPUs (AMD EPYC).", "r²SCAN+rVV10 climbing elastic band in our DFT code, with a search for lower electronic states at its top, 11 runs (49 atoms): 584 to 2,463 s each on 16 vCPUs (AMD EPYC, AMD EPYC 9755, Intel Xeon).", "single points in our DFT code, with searches for lower electronic states, by r²SCAN+rVV10, rev-vdW-DF2, RPBE, 6 runs (1 to 49 atoms): 37 to 1,486 s each on 16 vCPUs (AMD EPYC, Intel Xeon, Intel Xeon 6975P-C).", "HSE06+rVV10 single point in our DFT code, started from r²SCAN+rVV10's, with searches for lower electronic states, 3 runs (48 to 49 atoms): 31 to 43 s each on one H100.", "single points in our DFT code, with searches for lower electronic states, by r²SCAN+rVV10 (48 atoms): 1,088 s on 16 vCPUs (Intel Xeon).", "HSE06+rVV10 single point in our DFT code, started from r²SCAN+rVV10's, with searches for lower electronic states (1 atoms): 14 s on one H200.", "r²SCAN+rVV10 relaxation of the solid metal in our DFT code (2 atoms): 15 s on 8 vCPUs (AMD EPYC)."]}